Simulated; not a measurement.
{"material": "amorphous Ta₀.₆La₀.₄O₂.₁ on Si₃Ge", "family": "amorphous insulators on silicon, germanium and other cubic channels", "design": {"channel": "Si3Ge", "host": "Ta", "guest": "La", "share": 0.4, "nitrogen": 0}, "what": "band alignment of amorphous Ta₀.₆La₀.₄O₂.₁ and Si₃Ge(001), as the mean of 10 stacks", "method": "A stack is periodic, with two abrupt interfaces on Si₃Ge(001), and has no native oxide, interlayer, hydrogen or fixed charge. The insulator has just enough extra anions to take the electrons of the faces' cut bonds. The channel is an unstrained, ordered cell of eight atoms, and not a random alloy. The insulator was melted and quenched between the faces by the learned potential PET-MAD, with every mass set to 25 u, under restraints that keep the channel whole, its back bonds free of anions, the anions apart and the film unpolarised. Then r²SCAN relaxed it for up to about eight steps at one k-point, with the channel's inner planes held, and lined up the two sides by the potentials at their atoms. The insulator's edges are medians over 6 cells of the glass alone, which PET-MAD quenched and r²SCAN relaxed. They are from PBE0 with 1/ε∞ of exact exchange, in one snapshot of PET-MAD's zero-point and 300 K vibrations. The channel's edges are HSE06's at r²SCAN's lattice, with the valence edge raised as spin–orbit coupling raises r²SCAN's. The code is our DFT code, but for the channel's lattice and spin–orbit shift and the glass's ε∞, which are VASP's. The optical permittivity is from r²SCAN in VASP.", "check_against_measurements": {"summary": "This method failed its check, against internal photoemission from one group on 12 channels and photoemission from seven groups on silicon. Between channels, a change in the insulator's conduction edge over the channel's valence edge was 0.68 eV off (root mean square), where 0.5 was allowed and predicting no change gives 0.70. A change of insulator was 0.69 eV off for electrons, against 0.64, and 0.87 for holes, against 0.92. Without silica, both were about twice as far off as predicting no change. Against internal photoemission, the conduction edges of insulators other than silica lay 0.5 eV too low on silicon, on average, and 0.5 eV too high on germanium. Barriers for holes were 0.7 eV too high on average, and Al₂O₃'s and HfO₂'s on silicon 0.9 to 2.3 eV too high. Nine of the alloy channels weren't compared, SiGe among them. The channel's gap, which the barrier for electrons subtracts, is unchecked, as are the density, the permittivity and the bonds.", "properties": {}}, "caveats": ["The potential feels no long-range field, and it sets where the ions near the interface end up, and so the interface's dipole. Melting eight pairs again in r²SCAN moved their mean barriers by up to 0.7 eV, and the standard errors leave that out.", "A stack has a gap if r²SCAN gives it over 0.3 eV at its one k-point. The others are averaged in, and the mean is unsound if they are the majority.", "By our own rule, a cell is partly crystallised if its cations' strongest Bragg peak is over half a perfect crystal's. Glassy ones have 0.15 to 0.4 of it, and some lie between.", "The hybrid's gaps of these glasses can miss those of real films by about 2 eV either way. Silica's is 9.9 eV against a measured 8.9 (Afanas'ev and Stesmans, 2000)."], "against_photoemission": "This very pair wasn't compared. In the check's Ta₂O₅ on Si, the barrier for holes is 0.53 eV above one group's measured value. This design may miss by another amount.", "percent_of_stacks_with_a_gap": 100.0, "channel_gap_ev": 0.915, "values": {"electron_barrier_ev": 1.637, "hole_barrier_ev": 3.313, "insulator_gap_ev": 5.866, "density_g_cm3": 6.971, "optical_permittivity": 3.985}, "standard_errors_of_sampling": {"electron_barrier_ev": 0.147, "hole_barrier_ev": 0.119, "insulator_gap_ev": 0.16, "density_g_cm3": 0.124, "optical_permittivity": 0.084}, "standard_deviation_between_stacks_ev": 0.309, "with_the_glass_edges_from": {"r2scan": {"electron_barrier_ev": 0.943, "hole_barrier_ev": 2.423}, "hse06": {"electron_barrier_ev": 1.347, "hole_barrier_ev": 3.102}, "dielectric_dependent_pbe0_at_rest": {"electron_barrier_ev": 1.747, "hole_barrier_ev": 3.485}}, "partly_crystallised_but_counted_with_the_rest": {"stacks": "0 of 10", "cells_of_the_glass": "0 of 6"}, "definitions": "The barrier for holes is the channel's valence edge less the insulator's, and that for electrons is the insulator's conduction edge less the channel's. By our own rule, the glass's valence edge passes over one filled level for every 20 anions, which in oxides usually puts it 0.2 to 0.7 eV under the highest, and with nitrogen can put it further. Its conduction edge passes over up to as many empty levels that are spread over fewer than ten atoms.", "run_times": ["r²SCAN and HSE06 on the channel's crystal in our DFT code (8 atoms): 120 s on 16 vCPUs (Intel Xeon).", "melt, quench and vibrations of the glass with PET-MAD, 6 runs (93 atoms): 1,301 to 1,402 s each on 4 vCPUs (AMD EPYC).", "r²SCAN relaxation of the glass in our DFT code, 6 runs (93 atoms): 274 to 782 s each on 16 vCPUs (AMD EPYC, Intel Xeon).", "levels of the glass in our DFT code, once with HSE06 and twice with dielectric-dependent PBE0, 6 runs (93 atoms): 253 to 1,895 s each on 16 vCPUs (AMD EPYC, Intel Xeon).", "melt and quench of the insulator on the channel with PET-MAD, 10 runs (209 atoms): 513 to 1,065 s each on 16 vCPUs (AMD EPYC, Intel Xeon).", "r²SCAN relaxation of the stack in our DFT code, 10 runs (209 atoms): 185 to 395 s each on 16 vCPUs (AMD EPYC, Intel Xeon)."]}